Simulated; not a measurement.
{"material": "amorphous Hf₈₂Si₁₃Zr₅ oxynitride with 44% N", "family": "amorphous high-κ oxides", "design": {"base": "Hf", "second": "Zr", "second_percent": 5, "third": "Si", "third_percent": 13, "fourth": null, "fourth_percent": 0, "nitrogen": 44}, "nominal_atomic_percent": {"Hf": 31.07, "N": 27.33, "O": 34.78, "Si": 4.93, "Zr": 1.89}, "method": "The learned potential PET-MAD-S 1.6 cooled 6 melts of about 102 atoms (starting temperature 4400 to 4500 K) at 97 to 300 K/ps, with its pressure corrected to DFT's, to 45% of their starting temperature, and then to 300 K in a few ps. r²SCAN+rVV10 then relaxed each glass's atoms and volume at 0 K. Springs kept the hot anions from pairing. So fast a quench leaves more disorder than a real glass has, and the composition may really crystallise or unmix. VASP then calculated the cells in r²SCAN+rVV10 at one k-point, without spin. A cell counts as relaxed if no force is over 0.15 eV/Å. A learned potential proposes how the ions follow a strain or a field, and directions in which it slides are pinned. That can leave one cell's modulus a fifth too high. The moduli are Voigt's averages, an upper bound. Neighbours are counted within 1.32 times the cation's usual distance to its three nearest anions, and their means are over the cations. The mean bond length averages each kind of bond's median. The formation energy is from the elements' crystals and molecules, whose runs had their own cutoff and k-meshes, with no correction. The electrons' responses are plain r²SCAN's. The spectrum is of independent electrons on a finer mesh, with the empty bands raised by HSE06's shift. Tauc's line is fitted where α is 30,000 to 200,000 per cm, and no gap is given where it ends well below the cells' lowest transitions. The index is at 633 nm, from ε∞ in a finite field, with that spectrum's dispersion.", "check_against_measurements": {"summary": "Against measurements on dense films and bulk glasses of oxides and oxynitrides, this method's mean error, and its root-mean-square error in a change, were: density 1% low and 5% (45 cases); Young's modulus 18% low and 21% (29 cases); index 1% high and 3% (34 cases); dielectric constant κ 3% low and 37% (76 cases); Tauc gap 13% low and 23% (31 cases, and 1 with no value). Over amorphous materials of all sorts, they were 1% high and 2% for 50 bond lengths, and 1% high and 13% for 53 coordination numbers. No formation energy or thermal conductivity was compared.", "properties": {"density": {"bar": "met", "least_change_taken_as_resolved": "12%"}, "Young's modulus": {"bar": "missed, with an error in a change of 21% (23% among films), against a bar of 11% and 64% for predicting no change", "least_change_taken_as_resolved": "26%"}, "refractive index": {"bar": "missed, with an error in a change of 4.1% among films, against a bar of 3.5% and 19% for predicting no change", "least_change_taken_as_resolved": "7%"}, "dielectric constant κ": {"bar": "missed, with an error in a change of 37% (45% among films), against a bar of 15% and 90% for predicting no change", "least_change_taken_as_resolved": "57%"}, "Tauc gap": {"bar": "missed, with an error in a change of 23%, against a bar of 9% and 39% for predicting no change", "least_change_taken_as_resolved": "26%"}, "mean bond length": {"bar": "missed, with an error in a change of 2.7% among films, against a bar of 2% and 22% for predicting no change", "least_change_taken_as_resolved": "4%"}, "mean coordination number": {"bar": "missed, with an error in a change of 13% (15% among films), against a bar of 10% and 69% for predicting no change", "least_change_taken_as_resolved": "17%"}}}, "density_g_per_cm3": {"mean": 9.006, "standard_error": 0.043, "cells": 6}, "youngs_modulus_gpa": {"mean": 158.143, "standard_error": 6.34, "cells": 6}, "refractive_index": {"mean": 2.382, "standard_error": 0.012, "cells": 4}, "static_dielectric_constant": {"mean": 21.835, "standard_error": 0.442, "cells": 4}, "tauc_gap_ev": {"mean": 3.318, "standard_error": 0.09, "cells": 4}, "mean_coordination": {"mean": 5.725, "standard_error": 0.036, "cells": 6}, "mean_bond_length_angstrom": {"mean": 2.1, "standard_error": 0.003, "cells": 6}, "formation_energy_ev_per_atom": {"mean": -2.701, "standard_error": 0.006, "cells": 6}, "reuss_lower_bound_on_youngs_modulus_gpa": 137.899, "neighbours": {"Hf": {"N": {"number": 2.901, "median_distance_angstrom": 2.156}, "O": {"number": 3.047, "median_distance_angstrom": 2.122}}, "N": {"Hf": {"number": 3.298, "median_distance_angstrom": 2.156}, "Si": {"number": 0.369, "median_distance_angstrom": 1.72}, "Zr": {"number": 0.185, "median_distance_angstrom": 2.177}}, "O": {"Hf": {"number": 2.72, "median_distance_angstrom": 2.122}, "Si": {"number": 0.271, "median_distance_angstrom": 1.659}, "Zr": {"number": 0.22, "median_distance_angstrom": 2.169}}, "Si": {"N": {"number": 2.067, "median_distance_angstrom": 1.72}, "O": {"number": 1.933, "median_distance_angstrom": 1.659}}, "Zr": {"N": {"number": 2.583, "median_distance_angstrom": 2.177}, "O": {"number": 3.917, "median_distance_angstrom": 2.169}}}, "spectrum": {"note": "Near and below the gap it includes the defect states that so fast a quench leaves.", "photon_energy_ev": [2.3, 2.8, 3.3, 3.8, 4.3, 4.8, 5.3, 5.8, 6.3], "epsilon_2": [0.0, 0.0, 0.043, 0.447, 1.243, 2.595, 3.845, 4.808, 5.342]}, "notes_on_the_results": {"remarks": ["1 of the 6 melts showed Bragg peaks at first, and ended amorphous only when cooled again, faster.", "HSE06's highest filled and lowest empty levels at Γ, which may be a defect's, lie 3.26, 3.58, 3.31, 3.25 eV apart in the cells. It puts the six levels on each side of the gap 0.81 eV further apart, on average, than r²SCAN does.", "Tauc's line is fitted to the cells' mean r²SCAN spectrum of independent electrons, raised by that much, where α is 30,000 to 200,000 cm⁻¹. α first reaches 10,000 cm⁻¹ at 3.50 eV and 100,000 cm⁻¹ at 4.35 eV.", "The cells' own indices are 2.392, 2.359, 2.367, 2.410, and those cells' mean density is 9.020 g/cm³."]}, "run_times": ["melt and quench on the learned potential PET-MAD-S 1.6 (with VASP's single points, to correct its pressure), 6 runs (100 to 103 atoms): 6,491 to 9,574 s each on 4 vCPUs (AMD EPYC).", "r²SCAN+rVV10 relaxation in VASP, 6 runs (100 to 103 atoms): 356 to 717 s each on 16 vCPUs (AMD EPYC, Intel Xeon).", "r²SCAN response to a field in VASP, 4 runs (100 to 103 atoms): 1,825 to 2,668 s each on 16 vCPUs (AMD EPYC).", "r²SCAN+rVV10 force constants in VASP, 4 runs (100 to 103 atoms): 547 to 1,651 s each on 16 vCPUs (AMD EPYC).", "r²SCAN+rVV10 elastic constants in VASP, 6 runs (100 to 103 atoms): 849 to 1,396 s each on 16 vCPUs (AMD EPYC, Intel Xeon).", "HSE06 levels in VASP, 4 runs (100 to 103 atoms): 181 to 431 s each on 16 vCPUs (AMD EPYC, Intel Xeon).", "r²SCAN optical spectrum in VASP, 4 runs (100 to 103 atoms): 754 to 1,279 s each on 16 vCPUs (AMD EPYC)."]}